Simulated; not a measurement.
{"material": "amorphous Ti₅₃Ta₃₀Nb₁₁Si₆ oxide", "family": "optical oxide films and glasses", "design": {"base": "Ti", "second": "Nb", "second_percent": 11, "third": "Si", "third_percent": 6, "fourth": "Ta", "fourth_percent": 30}, "nominal_atomic_percent": {"Nb": 3.43, "O": 68.8, "Si": 1.87, "Ta": 9.36, "Ti": 16.54}, "method": "The learned potential PET-MAD-S 1.6 cooled 6 melts of about 98 atoms (starting temperature 3600 to 4300 K) at 79 to 95 K/ps, with its pressure corrected to DFT's, to 45% of their starting temperature, and then to 300 K in a few ps. r²SCAN+rVV10 then relaxed each glass's atoms and volume at 0 K. Springs kept the hot anions from pairing. So fast a quench leaves more disorder than a real glass has, and the composition may really crystallise or unmix. VASP then calculated the cells in r²SCAN+rVV10 at one k-point, without spin. A cell counts as relaxed if no force is over 0.15 eV/Å. A learned potential proposes how the ions follow a strain or a field, and directions in which it slides are pinned. That can leave one cell's modulus a fifth too high. The moduli are Voigt's averages, an upper bound. Neighbours are counted within 1.32 times the cation's usual distance to its three nearest anions, and their means are over the cations. The mean bond length averages each kind of bond's median. The formation energy is from the elements' crystals and molecules, whose runs had their own cutoff and k-meshes, with no correction. The electrons' responses are plain r²SCAN's. The spectrum is of independent electrons on a finer mesh, with the empty bands raised by HSE06's shift. Tauc's line is fitted where α is 30,000 to 200,000 per cm, and no gap is given where it ends well below the cells' lowest transitions. The index is at 633 nm, from ε∞ in a finite field, with that spectrum's dispersion.", "check_against_measurements": {"summary": "Against measurements on dense films and bulk glasses of oxides and oxynitrides, this method's mean error, and its root-mean-square error in a change, were: density 1% low and 5% (45 cases); Young's modulus 18% low and 21% (29 cases); index 1% high and 3% (34 cases); dielectric constant κ 3% low and 37% (76 cases); Tauc gap 13% low and 23% (31 cases, and 1 with no value). Over amorphous materials of all sorts, they were 1% high and 2% for 50 bond lengths, and 1% high and 13% for 53 coordination numbers. No formation energy or thermal conductivity was compared.", "properties": {"density": {"bar": "met", "least_change_taken_as_resolved": "12%"}, "Young's modulus": {"bar": "missed, with an error in a change of 21% (23% among films), against a bar of 11% and 64% for predicting no change", "least_change_taken_as_resolved": "26%"}, "refractive index": {"bar": "missed, with an error in a change of 4.1% among films, against a bar of 3.5% and 19% for predicting no change", "least_change_taken_as_resolved": "7%"}, "dielectric constant κ": {"bar": "missed, with an error in a change of 37% (45% among films), against a bar of 15% and 90% for predicting no change", "least_change_taken_as_resolved": "57%"}, "Tauc gap": {"bar": "missed, with an error in a change of 23%, against a bar of 9% and 39% for predicting no change", "least_change_taken_as_resolved": "26%"}, "mean bond length": {"bar": "missed, with an error in a change of 2.7% among films, against a bar of 2% and 22% for predicting no change", "least_change_taken_as_resolved": "4%"}, "mean coordination number": {"bar": "missed, with an error in a change of 13% (15% among films), against a bar of 10% and 69% for predicting no change", "least_change_taken_as_resolved": "17%"}}}, "density_g_per_cm3": {"mean": 5.327, "standard_error": 0.075, "cells": 6}, "youngs_modulus_gpa": {"mean": 100.383, "standard_error": 2.639, "cells": 6}, "refractive_index": {"mean": 2.257, "standard_error": 0.03, "cells": 4}, "static_dielectric_constant": {"mean": 23.235, "standard_error": 1.484, "cells": 4}, "tauc_gap_ev": {"mean": 4.16, "standard_error": 0.049, "cells": 4}, "mean_coordination": {"mean": 5.592, "standard_error": 0.07, "cells": 6}, "mean_bond_length_angstrom": {"mean": 1.941, "standard_error": 0.008, "cells": 6}, "formation_energy_ev_per_atom": {"mean": -3.118, "standard_error": 0.005, "cells": 6}, "reuss_lower_bound_on_youngs_modulus_gpa": 86.076, "neighbours": {"Nb": {"O": {"number": 6.0, "median_distance_angstrom": 1.99}}, "O": {"Nb": {"number": 0.296, "median_distance_angstrom": 1.99}, "Si": {"number": 0.108, "median_distance_angstrom": 1.627}, "Ta": {"number": 0.813, "median_distance_angstrom": 1.974}, "Ti": {"number": 1.318, "median_distance_angstrom": 1.936}}, "Si": {"O": {"number": 4.0, "median_distance_angstrom": 1.627}}, "Ta": {"O": {"number": 5.893, "median_distance_angstrom": 1.974}}, "Ti": {"O": {"number": 5.515, "median_distance_angstrom": 1.936}}}, "spectrum": {"note": "Near and below the gap it includes the defect states that so fast a quench leaves.", "photon_energy_ev": [3.2, 3.7, 4.2, 4.7, 5.2, 5.7, 6.2, 6.7, 7.2], "epsilon_2": [0.0, 0.0, 0.094, 1.24, 3.841, 5.614, 6.012, 5.712, 5.53]}, "notes_on_the_results": {"remarks": ["HSE06's highest filled and lowest empty levels at Γ, which may be a defect's, lie 4.13, 4.14, 4.00, 4.27 eV apart in the cells. It puts the six levels on each side of the gap 1.17 eV further apart, on average, than r²SCAN does.", "Tauc's line is fitted to the cells' mean r²SCAN spectrum of independent electrons, raised by that much, where α is 30,000 to 200,000 cm⁻¹. α first reaches 10,000 cm⁻¹ at 4.25 eV and 100,000 cm⁻¹ at 4.70 eV.", "The cells' own indices are 2.247, 2.283, 2.317, 2.176, and those cells' mean density is 5.324 g/cm³."]}, "run_times": ["melt and quench on the learned potential PET-MAD-S 1.6 (with VASP's single points, to correct its pressure), 6 runs (96 to 103 atoms): 3,467 to 8,192 s each on 4 vCPUs (Intel Xeon).", "r²SCAN+rVV10 relaxation in VASP, 6 runs (96 to 103 atoms): 588 to 1,933 s each on 16 vCPUs (AMD EPYC, Intel Xeon).", "r²SCAN response to a field in VASP, 4 runs (96 to 103 atoms): 1,063 to 2,549 s each on 16 vCPUs (AMD EPYC, Intel Xeon).", "r²SCAN+rVV10 force constants in VASP, 4 runs (96 to 103 atoms): 589 to 948 s each on 16 vCPUs (AMD EPYC).", "r²SCAN+rVV10 elastic constants in VASP, 6 runs (96 to 103 atoms): 927 to 1,874 s each on 16 vCPUs (AMD EPYC).", "HSE06 levels in VASP, 4 runs (96 to 103 atoms): 236 to 362 s each on 16 vCPUs (AMD EPYC).", "r²SCAN optical spectrum in VASP, 4 runs (96 to 103 atoms): 628 to 914 s each on 16 vCPUs (AMD EPYC, Intel Xeon)."]}